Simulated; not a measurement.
{"material": "amorphous SiO₂/largely crystalline HfO₂ with an oxide layer of 75% Sn and 25% Nb", "family": "dipole layers between amorphous silica and largely crystalline hafnia", "design": {"dopant": "Sn", "codopant": "Nb", "share": 25}, "added_cations_1e14_per_cm2": {"Nb": 1.81, "Sn": 5.44}, "method": "Learned potentials made this structure. NEP89 quenched the two films, and PET-MAD relaxed them, and then, with every mass set to 25 u, melted the middle of the stack at 5000 K, held it at 3200 K for 4.5 ps, cooled it to 1400 K in 9 ps and then to 100 K, and relaxed it. r²SCAN at 500 eV (PAW, Γ point, dipole correction) then relaxed it for up to 12 steps, towards 0.12 eV/Å. Atoms tagged 0 stayed where the potentials put them, and those tagged 2 moved as one body. The undoped stacks' and crystalline oxides' values were calculated beforehand in the DFT code, with the same PAW files. A threshold shift is the vacuum step of a blank, which is the same stack with a layer of HfO₂, less this stack's.", "check_against_measurements": "This method missed its check: for six elements, differences between mean shifts were 0.32 V off, where 0.25 was allowed and predicting no change gives 0.44. That supports a large change's direction, and not its size. The other quantities are unchecked. No measured shift was compared for Nb. No measured shift was compared for Sn.", "limits": "There is no silicon channel, gate metal or fixed charge, and the layer was put at the interface by hand. The potentials have no explicit long-range electrostatics. PET-MAD's energies favour large dipoles more than r²SCAN's do, so it probably exaggerates differences between layers. The slab's free faces can set its gap. The melt's height is fixed by an assumed volume for each oxide, which the added thickness mostly repeats.", "note": "This is one small glass. Its step scatters from glass to glass by 0.6 to 1.2 V, depending on the layer, so only the mean of many is a prediction. A state's shares are as the DFT code divides it among the atoms, and another division would give other shares.", "zero_of_the_shifts": "The blank only adds HfO₂ to HfO₂, which should shift nothing, yet its vacuum step lies 0.26 ± 0.05 V from that of the stack with no layer, for an unknown cause. So the zero of these shifts is unsure by about that much, and those from the blank were mostly more negative than the measured ones. This layer's mean shift is negative from the blank and positive from the stack with no layer, so the calculation doesn't show which way it moves a threshold.", "threshold_shift_of_all_cells_V": {"mean": -0.129, "standard_error": 0.076, "cells": 112, "mean_from_the_stack_with_no_layer": 0.129}, "r2SCAN": {"vacuum_step_hafnia_less_silica_eV": -1.888, "slab_gap_eV": 2.893, "highest_filled_state_shares": {"O": 0.96, "Si": 0.0, "Hf": 0.02, "Nb": 0.0, "Sn": 0.02}, "lowest_empty_state_shares": {"O": 0.58, "Si": 0.02, "Hf": 0.05, "Nb": 0.04, "Sn": 0.32}, "threshold_shift_V": 0.598, "largest_force_left_eV_per_angstrom": 0.822, "dopants": {"Nb": {"effective_coordination_number": 4.45, "oxygen_bond_angstrom": 1.899, "share_of_its_oxygens_on_Si": 0.56, "share_of_its_oxygens_on_Hf": 0.0}, "Sn": {"effective_coordination_number": 5.03, "oxygen_bond_angstrom": 2.034, "share_of_its_oxygens_on_Si": 0.12, "share_of_its_oxygens_on_Hf": 0.67}}, "Si_O_Si_bridges": 43, "oxygens_on_one_Si": 10, "O_O_bonds": 0}, "structure_from_the_learned_potentials": {"cell_angstrom": [10.5, 10.5, 29.0], "elements": "O O O Si O Si Si Si Si O O O Si O O Si O O Si O Si O O Si O Si O Si O Si O O O O O Si O O Si O Si O O O O O O Si O O O O O O O Si O Si Si Si Si O Si O O O O O Si O O O O Hf O Hf Hf O O O O O O O O O Hf Hf O O O Hf O Hf O O O O Hf O Hf O O O Hf O Hf Hf O O O O Hf Hf Hf O Hf Hf O Hf O O O Hf Hf Hf O O O Hf O Hf O O O O O O O O Hf O O O Nb O O Sn O O O O Nb Sn O O O O Sn O Sn O O O O O O Sn Sn", "tags": "1010011110010111110000110000100011111101010100100001000111101011010101002212212212222111212111222221221121112122122111121111221212211121211112221111111111111111111111111", "positions_angstrom": [[2.689, 5.193, 10.25], [8.64, 5.703, 7.477], [2.128, 9.794, 9.108], [5.654, 4.928, 6.667], [6.681, 10.021, 8.777], [5.854, 0.895, 9.04], [8.414, 2.242, 15.488], [2.474, 6.378, 11.367], [1.56, 4.793, 9.158], [6.353, 4.644, 8.114], [8.553, 8.902, 7.359], [0.665, 2.716, 12.16], [1.719, 0.686, 8.458], [7.795, 0.588, 11.883], [7.138, 6.108, 11.568], [9.252, 0.43, 11.103], [4.308, 8.328, 9.768], [9.457, 1.908, 10.47], [2.967, 1.622, 5.889], [2.766, 3.223, 5.578], [8.082, 9.222, 8.856], [2.188, 3.916, 7.947], [7.833, 7.865, 9.74], [0.41, 2.57, 10.564], [8.873, 7.211, 5.33], [7.969, 4.474, 8.324], [9.904, 9.843, 5.318], [2.728, 4.519, 6.532], [9.036, 4.815, 12.647], [0.227, 0.651, 5.859], [0.451, 7.987, 6.7], [4.494, 1.259, 5.396], [7.066, 3.382, 12.008], [9.182, 10.002, 9.778], [8.283, 4.498, 9.908], [2.76, 8.343, 9.293], [1.457, 1.65, 9.737], [6.128, 8.443, 11.68], [8.563, 2.838, 5.936], [2.896, 1.337, 12.264], [8.208, 5.837, 5.906], [6.707, 1.905, 9.964], [2.876, 1.287, 7.483], [4.479, 0.682, 9.944], [8.455, 3.114, 7.55], [5.592, 3.574, 5.802], [9.689, 3.268, 15.285], [9.53, 8.482, 6.146], [0.432, 0.506, 7.475], [6.58, 5.996, 5.859], [1.726, 0.815, 5.197], [1.442, 5.877, 12.485], [4.114, 5.325, 6.793], [0.811, 6.047, 8.486], [7.326, 1.817, 5.521], [7.5, 7.673, 11.329], [3.908, 9.584, 12.019], [4.18, 0.604, 11.567], [4.582, 8.252, 11.375], [1.43, 6.865, 7.234], [6.781, 1.861, 11.577], [1.761, 5.754, 6.083], [7.905, 4.686, 11.48], [0.383, 4.005, 9.893], [8.563, 4.352, 5.25], [5.899, 6.556, 17.656], [5.712, 1.647, 7.634], [1.9, 7.642, 10.491], [5.797, 2.002, 6.064], [8.587, 8.343, 12.337], [2.737, 7.598, 7.864], [9.898, 2.016, 5.555], [8.428, 3.042, 21.99], [9.902, 10.04, 23.374], [1.932, 4.943, 16.46], [9.903, 3.041, 23.374], [2.064, 8.29, 22.271], [7.164, 8.095, 20.082], [0.697, 4.789, 23.742], [3.177, 6.54, 21.987], [7.296, 5.491, 19.848], [5.898, 6.542, 21.793], [8.756, 1.292, 23.803], [3.505, 4.791, 23.801], [8.426, 6.544, 21.99], [6.402, 9.737, 17.453], [5.118, 2.947, 19.683], [10.435, 4.374, 17.001], [0.697, 8.291, 23.745], [0.41, 9.906, 17.961], [5.897, 10.041, 21.793], [6.444, 9.923, 19.492], [6.511, 3.205, 18.286], [4.637, 10.443, 16.809], [0.651, 3.04, 21.786], [5.945, 1.29, 23.75], [3.179, 3.041, 21.986], [8.757, 8.293, 23.803], [4.651, 3.04, 23.377], [4.727, 4.807, 20.046], [7.314, 1.292, 22.278], [3.504, 1.292, 23.8], [1.692, 4.704, 20.165], [10.22, 0.09, 12.356], [7.316, 4.792, 22.276], [4.765, 0.627, 18.853], [3.586, 6.734, 16.5], [8.451, 1.994, 18.904], [0.648, 10.04, 21.787], [9.933, 7.805, 19.828], [0.649, 6.541, 21.788], [8.758, 4.793, 23.802], [5.468, 6.587, 19.71], [7.312, 8.292, 22.28], [2.066, 4.789, 22.271], [3.917, 6.888, 11.933], [1.366, 6.59, 19.543], [10.198, 9.816, 19.743], [8.42, 1.672, 16.977], [4.648, 10.04, 23.377], [8.437, 5.058, 17.112], [4.742, 8.425, 16.01], [8.398, 10.339, 19.099], [1.165, 2.796, 19.51], [2.065, 1.291, 22.27], [9.902, 6.541, 23.374], [2.173, 1.078, 20.18], [5.946, 4.79, 23.747], [3.486, 6.08, 14.62], [4.649, 6.539, 23.377], [5.9, 3.04, 21.792], [8.619, 6.657, 18.806], [2.889, 9.858, 17.488], [6.949, 6.101, 15.193], [3.504, 8.291, 23.799], [1.184, 2.722, 17.424], [0.696, 1.292, 23.742], [6.872, 1.454, 20.172], [3.076, 6.69, 18.51], [9.987, 9.176, 14.947], [3.153, 9.916, 19.481], [3.176, 10.041, 21.987], [8.425, 10.042, 21.99], [5.944, 8.291, 23.752], [1.574, 1.736, 13.499], [3.329, 2.926, 18.747], [4.697, 8.626, 19.709], [6.485, 4.646, 16.819], [10.132, 1.403, 19.91], [8.378, 7.843, 17.304], [7.226, 3.408, 15.236], [9.796, 3.565, 18.825], [8.742, 9.729, 13.768], [8.557, 5.038, 14.548], [7.238, 9.103, 14.647], [5.415, 1.369, 12.276], [1.887, 7.72, 15.976], [4.155, 1.679, 16.058], [1.688, 5.452, 14.39], [8.459, 1.074, 14.402], [1.088, 9.462, 16.202], [2.101, 3.25, 14.426], [10.34, 5.717, 15.145], [1.88, 8.517, 20.18], [0.058, 6.034, 18.185], [1.521, 0.464, 14.882], [4.516, 4.64, 16.619], [6.752, 7.978, 16.244], [3.081, 3.215, 16.738]]}, "structure_after_r2SCAN": {"cell_angstrom": [10.5, 10.5, 29.0], "elements": "O O O Si O Si Si Si Si O O O Si O O Si O O Si O Si O O Si O Si O Si O Si O O O O O Si O O Si O Si O O O O O O Si O O O O O O O Si O Si Si Si Si O Si O O O O O Si O O O O Hf O Hf Hf O O O O O O O O O Hf Hf O O O Hf O Hf O O O O Hf O Hf O O O Hf O Hf Hf O O O O Hf Hf Hf O Hf Hf O Hf O O O Hf Hf Hf O O O Hf O Hf O O O O O O O O Hf O O O Nb O O Sn O O O O Nb Sn O O O O Sn O Sn O O O O O O Sn Sn", "tags": "1010011110010111110000110000100011111101010100100001000111101011010101002212212212222111212111222221221121112122122111121111221212211121211112221111111111111111111111111", "positions_angstrom": [[2.817, 5.24, 10.166], [8.64, 5.703, 7.477], [2.165, 9.801, 9.095], [5.654, 4.928, 6.667], [6.681, 10.021, 8.777], [5.901, 0.917, 9.042], [9.426, 1.987, 15.217], [2.713, 6.407, 11.296], [1.611, 4.817, 9.164], [6.353, 4.644, 8.114], [8.553, 8.902, 7.359], [0.898, 2.708, 12.266], [1.719, 0.686, 8.458], [7.921, 0.626, 11.891], [7.293, 6.028, 11.559], [9.292, 0.465, 11.001], [4.426, 8.397, 9.701], [9.59, 1.988, 10.585], [2.967, 1.622, 5.889], [2.766, 3.223, 5.578], [8.082, 9.222, 8.856], [2.188, 3.916, 7.947], [7.981, 7.839, 9.71], [0.574, 2.585, 10.681], [8.873, 7.211, 5.33], [7.969, 4.474, 8.324], [9.904, 9.843, 5.318], [2.728, 4.519, 6.532], [9.394, 4.756, 12.383], [0.227, 0.651, 5.859], [0.451, 7.987, 6.7], [4.494, 1.259, 5.396], [7.261, 3.36, 12.038], [9.152, 10.136, 9.641], [8.377, 4.451, 9.862], [2.856, 8.379, 9.266], [1.5, 1.647, 9.742], [6.373, 8.419, 11.623], [8.563, 2.838, 5.936], [2.965, 1.241, 12.199], [8.208, 5.837, 5.906], [6.787, 1.914, 9.959], [2.876, 1.287, 7.483], [4.548, 0.7, 9.953], [8.455, 3.114, 7.55], [5.592, 3.574, 5.802], [10.774, 2.91, 14.948], [9.53, 8.482, 6.146], [0.432, 0.506, 7.475], [6.58, 5.996, 5.859], [1.726, 0.815, 5.197], [1.818, 5.965, 12.55], [4.114, 5.325, 6.793], [0.811, 6.047, 8.486], [7.326, 1.817, 5.521], [7.705, 7.569, 11.294], [4.169, 9.561, 12.035], [4.299, 0.603, 11.572], [4.819, 8.276, 11.288], [1.43, 6.865, 7.234], [6.891, 1.864, 11.576], [1.761, 5.754, 6.083], [8.079, 4.627, 11.433], [0.537, 4.036, 10.034], [8.563, 4.352, 5.25], [6.696, 6.262, 17.39], [5.712, 1.647, 7.634], [2.064, 7.676, 10.506], [5.797, 2.002, 6.064], [8.918, 8.044, 12.254], [2.737, 7.598, 7.864], [9.898, 2.016, 5.555], [9.334, 2.761, 21.689], [10.808, 9.76, 23.073], [2.777, 4.797, 16.29], [10.81, 2.76, 23.073], [2.971, 8.01, 21.97], [8.041, 7.812, 19.78], [1.604, 4.508, 23.441], [4.084, 6.26, 21.686], [8.155, 5.201, 19.564], [6.805, 6.262, 21.492], [9.663, 1.011, 23.502], [4.412, 4.51, 23.5], [9.332, 6.263, 21.69], [7.281, 9.482, 17.2], [5.972, 2.649, 19.38], [11.309, 4.133, 16.777], [1.603, 8.011, 23.444], [1.334, 9.528, 17.732], [6.804, 9.76, 21.492], [7.315, 9.662, 19.207], [7.371, 2.906, 17.998], [5.538, 10.195, 16.481], [1.558, 2.759, 21.485], [6.852, 1.01, 23.449], [4.086, 2.76, 21.685], [9.664, 8.012, 23.502], [5.558, 2.759, 23.076], [5.591, 4.514, 19.743], [8.221, 1.011, 21.977], [4.411, 1.011, 23.499], [2.607, 4.444, 19.869], [10.37, -0.204, 11.987], [8.223, 4.511, 21.976], [5.622, 0.35, 18.554], [4.619, 6.382, 16.32], [9.371, 1.742, 18.666], [1.555, 9.759, 21.486], [10.796, 7.549, 19.62], [1.556, 6.261, 21.487], [9.664, 4.513, 23.501], [6.295, 6.315, 19.451], [8.219, 8.012, 21.979], [2.973, 4.508, 21.97], [4.187, 6.881, 11.795], [2.231, 6.328, 19.283], [11.06, 9.545, 19.494], [9.424, 1.505, 16.737], [5.555, 9.76, 23.076], [9.302, 4.746, 16.848], [5.611, 8.134, 15.785], [9.287, 10.086, 18.816], [2.097, 2.537, 19.216], [2.972, 1.011, 21.97], [10.808, 6.261, 23.073], [3.101, 0.803, 19.876], [6.853, 4.51, 23.446], [4.361, 5.84, 14.423], [5.556, 6.259, 23.076], [6.807, 2.759, 21.492], [9.48, 6.402, 18.587], [3.763, 9.602, 17.105], [7.748, 5.871, 14.987], [4.41, 8.01, 23.498], [2.05, 2.489, 17.141], [1.603, 1.011, 23.441], [7.751, 1.181, 19.881], [3.967, 6.458, 18.261], [10.875, 8.698, 14.601], [4.0, 9.632, 19.108], [4.083, 9.76, 21.686], [9.332, 9.761, 21.689], [6.851, 8.01, 23.451], [1.913, 1.845, 13.633], [4.205, 2.674, 18.393], [5.57, 8.368, 19.407], [7.368, 4.356, 16.582], [11.063, 1.128, 19.602], [9.221, 7.54, 17.057], [8.25, 3.159, 14.958], [10.706, 3.335, 18.611], [9.537, 9.391, 13.557], [9.35, 4.863, 14.317], [7.989, 9.058, 14.547], [5.514, 1.409, 12.277], [2.743, 7.473, 15.633], [5.073, 1.441, 15.793], [2.441, 5.81, 14.4], [9.486, 0.764, 14.214], [1.894, 9.213, 15.908], [3.066, 3.052, 14.381], [11.062, 5.504, 15.025], [2.778, 8.238, 19.899], [0.905, 5.802, 17.951], [2.072, 0.371, 14.816], [5.41, 4.347, 16.324], [7.611, 7.748, 15.998], [3.916, 2.973, 16.358]]}, "run_times": ["melt and quench of 2 cells with the learned potential PET-MAD, 64 runs (169 atoms): 3,264 to 5,570 s each on 4 vCPUs (AMD EPYC, Intel Xeon).", "r²SCAN relaxation, 126 runs (169 atoms): 157 to 1,310 s each on 16 vCPUs (AMD EPYC, Intel Xeon).", "HSE06 single point, 3 runs (169 atoms): 434 to 859 s each on 16 vCPUs (AMD EPYC, Intel Xeon)."]}